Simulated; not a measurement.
{"formula": "ZrSiS", "space_group": "P4/nmm", "property": "the elastic constants, and the bulk, shear and Young's moduli", "method": {"name": "small strains, starting from the crystal as relaxed in MS2", "program": "VASP 6.6.1", "run_in": "MS2", "as_run": ["VASP strained the relaxed crystal, in MS2."], "in_general": "The cell is strained slightly along each independent direction, its atoms are relaxed, and the elastic constants are read from the stresses, in the ground state's own method and magnetic order. The moduli are Hill's means for a dense polycrystal at 0 K. They say how a perfect crystal gives at first, and nothing of when it yields or breaks. Our DFT code, VASP or ABINIT gives the forces and stresses, and our own scripts fit the constants to them. Outside our DFT code they also relax the atoms, and they correct VASP's stress for its cutoff."}, "notes": ["VASP strained the relaxed crystal, in MS2."], "values": {"bulk_modulus_in_GPa": 138, "shear_modulus_in_GPa": 98, "Young's_modulus_in_GPa": 238}, "structure": {"origin_choice": 2, "cell": {"a": 3.546, "c": 8.083}, "sites": [["Zr", "2c", 0.25, 0.25, 0.2697], ["Si", "2a", 0.75, 0.25, 0], ["S", "2c", 0.25, 0.25, 0.6211]], "relaxed_in": "MS2", "starting_structure": "a measured one from the Crystallography Open Database"}, "notes_on_the_results": {"notes": ["Elastic constants in GPa (atoms relaxed under strains of about 2%, x along a and y in the plane of a and b): C₁₁ = 272, C₁₂ = 74.2, C₁₃ = 81.2, C₃₃ = 225, C₄₄ = 93.9, C₆₆ = 133.", "A polycrystal, by Hill's mean: bulk modulus 138 GPa, shear modulus 98.1 GPa, Young's modulus 238 GPa, Poisson's ratio 0.21."]}, "run_times": {"this_calculation": ["The learned potential PET-OMat, finite-difference Hessian to precondition DFT's relaxation, 4 runs (6 atoms): 11 to 12 s each on 4 vCPUs (AMD EPYC), summing to 45 s.", "VASP, MS2 relaxation in a fixed cell for the elastic constants, 2 runs (6 atoms, 3,249 k-points, 3 steps): 9.4 to 11 min each on 32 vCPUs (AMD EPYC).", "VASP, MS2 relaxation in a fixed cell for the elastic constants, 2 runs (6 atoms, 3,249 k-points, 3 steps): 9.4 to 10 min each on 16 vCPUs (AMD EPYC).", "Together these used 16 vCPU-hours."]}}